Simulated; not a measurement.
{"formula": "Sr6Ag5Au", "space_group": "Cmmm", "property": "relaxed structure and formation energy", "method": {"name": "r²SCAN", "program": "dft", "known_error": "On alloys and other crystals with few anions or none in our tests, it missed measured formation enthalpies by 0.05 eV per atom and volumes by 1.5% on average. Its competing phases and elements may have used any of our builds. Put on one zero, their energies agreed within 0.13 meV per atom in nine of ten, but about one magnetic run in fifty ended in another state."}, "notes": ["A learned potential took the relaxation's first steps, and DFT finished it. No distortion of lower symmetry was looked for, except any that an order of spins or orbitals brings, so the crystal may be unstable against one.", "The values with spin–orbit coupling rest on a further run, with no atom moved. All the others leave it out.", "The hull is built from a list of measured and predicted phases of these elements, in the same method. Most of those were relaxed by a learned potential and then loosely by DFT, which in a few left the potential's cell as it was.", "In our tests the cohesive energies of 22 transition metals missed by 0.4 eV per atom on average, and a compound carries its elements' errors in proportion.", "The states at the Fermi level are averaged over about 0.1 eV.", "A label such as Sr1 counts that element's sites, in the structure's order.", "The formation energy is relative to fcc Sr (ferromagnetic in r²SCAN, unlike the real metal; the moments lower that metal by about 8 meV per Sr atom), fcc Ag and fcc Au.", "Our list of phases has no other structure of this formula, so none was compared."], "structure": {"cell": {"a": 5.497, "b": 16.511, "c": 7.721}, "sites": [["Sr", "4k", 0, 0, 0.2555], ["Sr", "8n", 0, 0.3359, 0.2521], ["Ag", "2b", 0.5, 0, 0], ["Ag", "4i", 0, 0.1668, 0], ["Ag", "4j", 0, 0.1713, 0.5], ["Au", "2c", 0.5, 0, 0.5]], "relaxed_in": "r²SCAN", "before_relaxation": {"source": "a calculated one from the Alexandria database", "space_group": "Cmmm", "cell": {"a": 5.528, "b": 16.508, "c": 7.884}, "sites": [["Sr", "4k", 0, 0, 0.2555], ["Sr", "8n", 0, 0.3358, 0.2522], ["Ag", "2b", 0.5, 0, 0], ["Ag", "4i", 0, 0.1669, 0], ["Ag", "4j", 0, 0.1714, 0.5], ["Au", "2c", 0.5, 0, 0.5]]}}, "values": {"formation_energy_eV_per_atom": -0.319, "energy_above_hull_meV_per_atom": 60, "cohesive_energy_eV_per_atom": 2.7, "band_gap_eV": 0.0, "states_at_fermi_level_per_eV_per_atom": 0.82, "unenhanced_sommerfeld_coefficient_mJ_per_K2_per_mol_of_atoms": 1.94, "density_g_per_cm3": 5.98, "volume_Å3_per_atom": 29.2, "magnetic_order": "none", "formation_energy_with_spin_orbit_eV_per_atom": -0.319, "band_gap_with_spin_orbit_eV": 0.0, "states_at_fermi_level_with_spin_orbit_per_eV_per_atom": 0.79, "dimensions_of_bonding": 3, "is_polar": false, "nearest_neighbours_Å": {"Sr–Ag": 3.32, "Sr–Au": 3.32}, "neighbours": {"Sr1": "2 Au at 3.33 Å, 6 Ag (2 at 3.38, 2 at 3.39 and 2 at 3.40 Å) and 6 Sr (1 at 3.78, 4 at 3.86 and 1 at 3.94 Å)", "Sr2": "1 Au at 3.32 Å, 7 Ag at 3.32 to 3.40 Å and 6 Sr at 3.83 to 3.95 Å", "Ag1": "8 Sr (4 at 3.34 and 4 at 3.38 Å)", "Ag2": "8 Sr (4 at 3.37, 2 at 3.39 and 2 at 3.40 Å)", "Ag3": "8 Sr (2 at 3.32, 4 at 3.35 and 2 at 3.40 Å) and 4 Ag (2 at 3.78 and 2 at 3.86 Å)", "Au": "8 Sr (4 at 3.32 and 4 at 3.33 Å) [cube]"}, "shortest_distances_of_other_pairs_Å": {"Ag–Au": 3.86}, "lowest_mixture_of_other_formulas": [{"formula": "SrAg", "space_group": "Pnma", "share_of_atoms": 0.667, "formation_energy_eV_per_atom": -0.289, "structure_is_from": "the Materials Project"}, {"formula": "Sr2AgAu", "space_group": "Pmc2_1", "share_of_atoms": 0.333, "formation_energy_eV_per_atom": -0.56, "structure_is_from": "OQMD"}], "energy_above_that_mixture_meV_per_atom": 60}, "notes_on_the_results": {"notes": ["No lower state came from starting with parallel or opposed spins."]}, "run_times": {"relaxation_and_ground_state": ["The learned potential PET-MAD, first guess at the structure, which DFT may not use (12 atoms): 16 s on 4 vCPUs (AMD EPYC).", "r²SCAN single point, 2 runs (12 atoms): 12 s (120 k-points, light settings) and 28 s (24 k-points, spin-polarised) on 4 vCPUs.", "r²SCAN single point, 10 runs: from 9 s (12 atoms, 120 k-points, spin-polarised, light settings) to 28 s (24 atoms, 60 k-points, spin-polarised, light settings) on 16 vCPUs, summing to 2.4 min.", "r²SCAN relaxation, 2 runs (12 atoms, 4 steps): 15 s (144 k-points) and 19 s (270 k-points) on 16 vCPUs (AMD EPYC).", "r²SCAN single point with band energies (12 atoms, 144 k-points, bands at 116 k-points): 20 s on 16 vCPUs (AMD EPYC).", "r²SCAN single point with density of states (12 atoms, 72 k-points, 576-point k-mesh for the density of states): 11 s on 16 vCPUs (AMD EPYC).", "r²SCAN+SOC single point with density of states (12 atoms, 72 k-points, 576-point k-mesh for the density of states): 51 s on 16 vCPUs (AMD EPYC).", "Together these used 73 vCPU-minutes."]}}